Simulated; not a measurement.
{"fragment": "CH3I", "formula": "CH3I", "face": "Al₃Ti(110)", "about": "Part of a network of reactions for the thermal atomic layer deposition of Al3Ti on itself. The slab was cut from the crystal at rev-vdW-DF2's lattice (a = 3.833, c = 8.610 Å), and is 8.1 Å thick, with its lowest 57% of atoms held and Al outermost. In rev-vdW-DF2 it had the lowest surface energy of 23 endings of 9 low-index faces that aren't polar, each in its smallest cell, at chemical potentials midway between those of the film's equilibria with its two neighbouring solids. In rev-vdW-DF2's tests of this slab with Cl, CO and an adatom, a finer k-mesh than the energies' moved an energy of adsorption by up to 0.03 eV (1.9%), a wider cell (where the site was the same) by 0.007 eV (0.5%), and more held layers by 0.07 eV (4.5%), where the percentages are of those energies' mean size.", "method": "Plane-wave PAW DFT. rev-vdW-DF2 made the structures and vibrations, from starts that learned potentials proposed, and r²SCAN+rVV10, optB88-vdW and RPBE are single points on those structures. optB88-vdW is close kin to rev-vdW-DF2, so their agreement shows little, and RPBE has no dispersion, so it binds large fragments too weakly. A star marks what is adsorbed. Each fragment is alone in its cell on a clean face, where a film that grows is crowded and rough. Energies are electronic, with no zero-point energy unless they say so. The slab is Al66Ti18, with its lowest 48 atoms held, in a cell of 1.40 nm² by 25 Å, with a dipole correction. Its k-mesh is 2×2 shifted for structures and 3×3 shifted for energies, which are extrapolated from a Gaussian smearing of 0.2 eV. Each energy had a search for lower electronic states. rev-vdW-DF2's also tested for a magnet, and the other methods have spin only where it found one. Free molecules and solids were relaxed in rev-vdW-DF2 too, in cells and meshes of their own, and each method has one cutoff for them and the slab. Atoms count as bonded within 1.22 times the sum of their covalent radii plus 0.1 Å, and hollows of different stacking aren't told apart. Wavenumbers are with the slab held still, so by the reduced mass the stretch of a bond to one of its atoms is too low, by up to about half where that atom is much the lighter.", "search": "The learned potential PET-MAD relaxed 40 starts, which were made by docking it at random sites. It then tried 16 changes to the lowest. Another learned potential relaxed 96 more starts. DFT relaxed 5 of the proposed structures.", "known_errors": ["Against 9 binding energies of H, O and small molecules on Ru, Rh and Ir, derived from measurements, the mean absolute error was 0.33 eV (29% of the mean size) in rev-vdW-DF2, 0.49 (43%) in r²SCAN+rVV10, 0.33 (29%) in optB88-vdW and 0.29 (25%) in RPBE. In rev-vdW-DF2, all of them were too strong. RPBE's error is mostly that of NH₃ and two alkanes, which it binds too weakly or not at all. In rev-vdW-DF2, 7 differences between them of over 0.2 eV (0.61 on average) were 25% off, and 100% had the right sign. So rev-vdW-DF2 missed our pass mark (0.2 eV and 25%, with differences under 50% off and 85% right in sign). Trends between faces are barely tested. No measured case had a halogen, a precursor or a large ligand, or was on Mo or a compound.", "A random 75 early fragments were searched again, about three times as hard and from another seed. In rev-vdW-DF2 that found a state over 0.1 eV lower (3% of a mean formation energy) in 6 of them, by at most 0.8 eV. The larger ones among them had had about 50 to 65 starts on PET-MAD, where later ones have 112."], "adsorption_energy_eV": {"reaction": "CH3I(g) → CH3I*", "rev-vdW-DF2": -0.44, "r²SCAN+rVV10": -0.45, "optB88-vdW": -0.47, "RPBE": -0.01, "range": "0.46 eV, 134% of their mean size (0.03 eV without RPBE)", "signs": "too near zero to tell"}, "formation_energy_eV": {"reaction": "CH4(g) + HI(g) → CH3I* + H2(g)", "rev-vdW-DF2": 0.22, "r²SCAN+rVV10": 0.28, "optB88-vdW": 0.16, "RPBE": 0.72, "range": "0.56 eV, 162% of their mean size (0.12 eV without RPBE)", "signs": "agree"}, "desorption": {"about": "Whole, by detailed balance with an ideal gas, assuming that every collision sticks with no barrier, on 15 sites a nm². It may react sooner. The adsorbate's atoms vibrate harmonically on a rigid slab, with imaginary modes and those under 50 cm⁻¹ raised to that, which understates the entropy of what is loosely bound.", "°C": [200, 300, 400], "rev-vdW-DF2_zero_point_change_on_adsorbing_eV": 0.01, "free_energy_of_adsorption_at_10_Pa_eV": {"rev-vdW-DF2": [0.65, 0.86, 1.07], "r²SCAN+rVV10": [0.64, 0.85, 1.06], "optB88-vdW": [0.61, 0.82, 1.03]}, "log10_rate_constant_per_s": {"rev-vdW-DF2": [10.7, 11.3, 11.7], "r²SCAN+rVV10": [10.6, 11.2, 11.7], "optB88-vdW": [10.3, 11.0, 11.5], "range": [0.4, 0.3, 0.2]}, "unbound_at_this_structure_or_too_weakly_bound_for_a_rate_in": ["RPBE"]}, "in_rev-vdW-DF2": {"bonded": "I to 1 Al", "bonds_to_the_slab_Å": {"I5–Al(s)": [3.0]}, "own_bonds_Å": {"C1–H2": 1.09, "C1–H3": 1.09, "C1–H4": 1.1, "C1–I5": 2.17}, "bader_charge_e": -0.04, "bader_charges_e": {"C1": -0.17, "H2": 0.05, "H3": 0.05, "H4": 0.06, "I5": -0.04}, "work_function_eV": {"clean": 4.3, "with_it": 3.87}, "largest_move_of_a_slab_atom_Å": 0.04, "wavenumbers_cm-1": "14 27 39 47 76 97 484 858 872 1219 1401 1405 2957 3076 3109", "structure_Å": "C1 0.00 0.00 3.39; H2 -0.84 -0.54 3.84; H3 0.41 0.76 4.06; H4 -0.25 0.41 2.40; I5 1.57 -1.45 3.03; Al(s) 1.46 -1.63 0.04"}, "run_times": ["a search for a fragment's poses with the learned potential PET-MAD (89 atoms): 137 s on 16 vCPUs (Intel Xeon).", "relaxations with a learned potential, and not DFT (89 atoms): 13 s on one shared H100.", "rev-vdW-DF2 relaxation of a slab, 6 runs (84 to 89 atoms): 22 to 741 s each on 16 vCPUs (AMD EPYC, Intel Xeon).", "rev-vdW-DF2 single point on a slab, with a search for lower electronic states, 3 runs (84 to 89 atoms): 16 to 469 s each on 16 vCPUs (AMD EPYC, Intel Xeon).", "r²SCAN+rVV10 single point on a slab, with a search for lower electronic states, 2 runs (84 to 89 atoms): 87 to 289 s each on 16 vCPUs (AMD EPYC, Intel Xeon).", "optB88-vdW single point on a slab, with a search for lower electronic states, 2 runs (84 to 89 atoms): 23 to 63 s each on 16 vCPUs (AMD EPYC, Intel Xeon).", "RPBE single point on a slab, with a search for lower electronic states, 2 runs (84 to 89 atoms): 21 to 32 s each on 16 vCPUs (AMD EPYC).", "rev-vdW-DF2 force constants of an adsorbate by finite differences in the DFT code (89 atoms): 904 s on 16 vCPUs (Intel Xeon)."]}